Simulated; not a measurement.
{"formula": "Cs3K3MnCl8", "space_group": "R-3m", "property": "refractive index and optical absorption", "method": {"name": "r²SCAN+U+rVV10 by independent particles, moved to HSE06's gap, without excitons, local fields, phonons or spin–orbit coupling", "program": "dft", "known_error": "We have no test on magnets, and in our tests on 54 other crystals with direct gaps over 1.2 eV, it missed the refractive index measured below the gap by 3% on average."}, "notes": ["In a magnet one shift for all transitions is crude, and those within an ion's own shell, which colour many such crystals, are missing.", "The onsets share the error of HSE06's gap. We have no test on such salts of divalent manganese, and in our tests on ten ionic halides without moments, to which it gave 4 to 6 eV, HSE06 was 1.1 to 2.6 eV narrower than the measured band gap.", "The remaining notes are on the crystal's structure and ground state.", "In our tests on five chlorides and bromides, the gap in r²SCAN with a U was up to 1.5 eV too narrow.", "r²SCAN+U+rVV10 can choose the wrong magnetic order, or give one to a crystal that really has none."], "caution": "The crystal's structure or ground state is in some doubt; see the notes after the results.", "structure": {"cell": {"a": 8.85, "c": 23.604}, "sites": [["Cs", "9d", 0.5, 0, 0.5], ["K", "9e", 0.5, 0, 0], ["Mn", "3a", 0, 0, 0], ["Cl", "6c", 0, 0, 0.2606], ["Cl", "18h", 0.1397, 0.8603, 0.0622]], "relaxed_in": "r²SCAN+U+rVV10 (U = 1.7 eV on Mn)", "starting_structure": "a calculated one from the Alexandria database"}, "values": {"refractive_index_at_long_wavelengths": 1.57, "electronic_permittivity": 2.46, "refractive_index_at_589_nm": 1.59, "refractive_index_at_589_nm_by_polarisation": {"across c": 1.58, "along c": 1.59}, "birefringence_at_long_wavelengths": 0.01, "birefringence_at_589_nm": 0.011, "abbe_number": 47, "onset_of_direct_absorption_at_1_per_μm_eV": 5.8, "onset_above_band_gap_eV": 0.95, "onset_of_direct_absorption_at_10_per_μm_eV": 6.79, "direct_absorption_at_589_nm_per_μm": 0, "efficiency_of_an_ideal_solar_cell_0.5_μm_thick_by_direct_absorption_percent": 0.0}, "ground_state": {"method": "r²SCAN+U+rVV10", "program": "dft", "energy_above_hull_meV_per_atom": 59, "magnetic_order": "ferromagnetic", "kind_of_order_is_decided_in_this_method": false}, "notes_on_the_results": {"notes": ["Every transition is moved up by 0.81 eV, which makes the least direct gap 4.88 eV, as in HSE06. The band gap in HSE06 is 4.85 eV, and without phonons nothing is absorbed between the two.", "The transition across r²SCAN+U+rVV10's least direct gap, at Γ, is forbidden or nearly so: its Kane energy 2|p|²/m is under 0.01 eV. The first transition at that point whose mean Kane energy is 1 eV or more lies 0.96 eV higher.", "Direct absorption that is under 1 per μm, but can still matter in a thick piece, begins at the least direct gap of 4.88 eV.", "The polarisations' onsets lie close together: their spread, from where one reaches 1 per μm to where all do, is 0.04 eV.", "Up to 12 eV, the mean ε₂, smoothed by 0.1 eV, has peaks of 3.1 at 9.5 eV and 2.9 at 10.6 eV.", "The remaining notes are on the crystal's structure and ground state.", "The magnetic order is undecided, since the lowest states are too close to rank with confidence. The spins lie 8.9 Å or more apart and hardly couple, so they would be paramagnetic at all but the lowest temperatures.", "The gap depends on the order: in r²SCAN+U+rVV10 and on the same k-points, another state, with opposed spins and no net moment, has a gap that is 0.10 eV wider."]}, "run_times": {"this_property": ["HSE06 single point with band energies (15 atoms, 16 k-points, bands at 2 k-points, spin-polarised): 28 s on 16 vCPUs (Intel Xeon).", "r²SCAN+U+rVV10 single point with independent-particle optics (15 atoms, 108 k-points, 161 bands, k·p interpolation between the k-points, spin-polarised): 53 s on 16 vCPUs (Intel Xeon).", "r²SCAN+U+rVV10 single point with independent-particle optics (15 atoms, 108 k-points, 1 k-point for the optics, 48 empty bands, spin-polarised): 58 s on 16 vCPUs (Intel Xeon).", "Together these used 37 vCPU-minutes."]}}